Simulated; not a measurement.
{"formula": "NaInTe2", "space_group": "I4/mcm", "property": "relaxed structure and ground state", "method": {"name": "vdW-DF-cx", "program": "VASP 6.6.1", "in_general": "The crystal is relaxed with density functional theory in VASP, a plane-wave PAW code, using vdW-DF-cx, a nonlocal van der Waals functional, with spin. DFT starts from a learned potential's guess (PET-MAD or PET-OMat) where that lies near the starting structure, and from the starting structure too where the guess goes far. A few collinear magnetic orders are tried wherever a moment survives, and the relaxation keeps the starting symmetry unless such an order lowers it. All this is at 0 K, for perfectly ordered crystals, without zero-point energy, spin–orbit coupling or a Hubbard U. VASP gives the energies, forces and stresses, and our own optimiser moves the atoms and the cell, with the stress corrected for the finite cutoff.", "caveats": ["Spin–orbit coupling, which is left out, may narrow or close this gap. In our tests on 257 tellurides, pooled over methods from PBE and r²SCAN to hybrids and G₀W₀, it took 0.2 eV off the gap in the median, and up to 0.6."]}, "structure": {"cell": {"a": 8.237, "c": 7.162}, "sites": [["Na", "4a", 0, 0, 0.25], ["In", "4b", 0, 0.5, 0.25], ["Te", "8h", 0.1889, 0.6889, 0]], "relaxed_in": "vdW-DF-cx", "starting_structure": "a measured one from the Crystallography Open Database", "before_relaxation": {"space_group": "I4/mcm", "cell": {"a": 8.33, "c": 7.27}, "sites": [["Na", "4a", 0, 0, 0.25], ["In", "4b", 0, 0.5, 0.25], ["Te", "8h", 0.18, 0.68, 0]]}}, "values": {"volume_Å3_per_atom": 30.37, "density_g_per_cm3": 5.37, "formation_energy_eV_per_atom": -0.57, "band_gap_eV": 0.52, "least_direct_gap_eV": 0.69, "magnetic_order": "none"}, "measured": ["Measured at an unlisted temperature: a = 8.330 Å and c = 7.270 Å (Zeitschrift für Naturforschung B 27, 1308, 1972; COD 7222839). The relaxed volume is 3.7% smaller. In the measured cell, the relaxed fractional coordinates put every atom within 0.11 Å of its measured place."], "notes_on_the_results": {"notes": ["Relaxed NaInTe₂: space group I4/mcm, 8 atoms in the primitive cell, 30.37 Å³ per atom, 5.37 g/cm³", "Neighbours: Na has 8 Te at 3.49 Å. In has 4 Te at 2.84 Å [InTe₄ tetrahedron, angles 102 to 113°]. Te has 2 In at 2.84 Å (78° apart) and 4 Na at 3.49 Å. The shortest Na–Na distance is 3.58 Å and In–In 3.58 Å.", "Formation energy: −0.570 eV per atom, from bcc Na (space group Im-3m), tetragonal In (space group I4/mmm) and trigonal Te (space group P3_121).", "Magnetism: no moments survive from a start with parallel spins.", "Band gap (vdW-DF-cx): 0.52 eV, indirect, from a point near k = (0.2, 0.2, 0) to the zone-boundary point k = (1, 0, 0). The least direct gap is 0.69 eV, at the zone-boundary point k = (1, 0, 0). Spin–orbit coupling, which is left out, may narrow or close this gap. In our tests on 257 tellurides, pooled over methods from PBE and r²SCAN to hybrids and G₀W₀, it took 0.2 eV off the gap in the median, and up to 0.6. Here k is in the reciprocal axes of the conventional cell."]}, "run_times": {"this_calculation": ["VASP, vdW-DF-cx single point (8 atoms, 3×3×3 k-mesh, spin-polarised, light settings): 26 s on 16 vCPUs (AMD EPYC).", "The learned potential PET-OMat, finite-difference Hessian to precondition DFT's relaxation, 2 runs (8 atoms): 7 s each on 4 vCPUs (Intel Xeon).", "VASP, vdW-DF-cx relaxation, 2 runs (8 atoms, 4 steps): 98 s (3×3×3 k-mesh) and 1.7 min (5×5×5 k-mesh) on 16 vCPUs (AMD EPYC).", "VASP, vdW-DF-cx single point with band energies (8 atoms, 5×5×5 k-mesh, bands at 84 k-points): 73 s on 16 vCPUs (AMD EPYC).", "Together these used 80 vCPU-minutes."]}}